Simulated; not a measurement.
{"material": "amorphous La₄₀Hf₃₃Al₂₇ oxide", "family": "amorphous high-κ oxides", "design": {"base": "La", "second": "Hf", "second_percent": 33, "third": "Al", "third_percent": 27, "fourth": null, "fourth_percent": 0, "nitrogen": 0}, "nominal_atomic_percent": {"Al": 10.13, "Hf": 12.38, "La": 15.01, "O": 62.48}, "method": "One cell of this glass, which learned potentials quenched from the melt and DFT then relaxed. One cell's values scatter about the glass's. Springs kept the hot anions from pairing. So fast a quench leaves more disorder than a real glass has, and the composition may really crystallise or unmix. VASP then calculated the cells in r²SCAN+rVV10 at one k-point, without spin. A cell counts as relaxed if no force is over 0.15 eV/Å. A learned potential proposes how the ions follow a strain or a field, and directions in which it slides are pinned. That can leave one cell's modulus a fifth too high. The moduli are Voigt's averages, an upper bound. Neighbours are counted within 1.32 times the cation's usual distance to its three nearest anions, and their means are over the cations. The mean bond length averages each kind of bond's median. The formation energy is from the elements' crystals and molecules, whose runs had their own cutoff and k-meshes, with no correction. The electrons' responses are plain r²SCAN's. The spectrum is of independent electrons on a finer mesh, with the empty bands raised by HSE06's shift. Tauc's line is fitted where α is 30,000 to 200,000 per cm, and no gap is given where it ends well below the cells' lowest transitions. The index is at 633 nm, from ε∞ in a finite field, with that spectrum's dispersion.", "check_against_measurements": {"summary": "Against measurements on dense films and bulk glasses of oxides and oxynitrides, this method's mean error, and its root-mean-square error in a change, were: density 1% low and 5% (45 cases); Young's modulus 18% low and 21% (29 cases); index 1% high and 3% (34 cases); dielectric constant κ 3% low and 37% (76 cases); Tauc gap 13% low and 23% (31 cases, and 1 with no value). Over amorphous materials of all sorts, they were 1% high and 2% for 50 bond lengths, and 1% high and 13% for 53 coordination numbers. No formation energy or thermal conductivity was compared.", "properties": {"density": {"bar": "met", "least_change_taken_as_resolved": "12%"}, "Young's modulus": {"bar": "missed, with an error in a change of 21% (23% among films), against a bar of 11% and 64% for predicting no change", "least_change_taken_as_resolved": "26%"}, "refractive index": {"bar": "missed, with an error in a change of 4.1% among films, against a bar of 3.5% and 19% for predicting no change", "least_change_taken_as_resolved": "7%"}, "dielectric constant κ": {"bar": "missed, with an error in a change of 37% (45% among films), against a bar of 15% and 90% for predicting no change", "least_change_taken_as_resolved": "57%"}, "Tauc gap": {"bar": "missed, with an error in a change of 23%, against a bar of 9% and 39% for predicting no change", "least_change_taken_as_resolved": "26%"}, "mean bond length": {"bar": "missed, with an error in a change of 2.7% among films, against a bar of 2% and 22% for predicting no change", "least_change_taken_as_resolved": "4%"}, "mean coordination number": {"bar": "missed, with an error in a change of 13% (15% among films), against a bar of 10% and 69% for predicting no change", "least_change_taken_as_resolved": "17%"}}}, "known_limit": "In the comparison with measurements, five of nine films with much La or Zr had a calculated κ of 1.6 to 1.8 times the measured one, though two of LaLuO₃ had a third too little. So a rise in κ that comes from adding either may not be real.", "atoms_in_the_cell": {"Al": 10, "Hf": 13, "La": 14, "O": 62}, "density_g_per_cm3": 6.761, "youngs_modulus_gpa": 118.826, "mean_coordination": 6.189, "mean_bond_length_angstrom": 2.233, "formation_energy_ev_per_atom": -3.622, "static_dielectric_constant": 18.952, "refractive_index": 1.981, "tauc_gap_ev": 5.577, "bulk_modulus_gpa": 103.676, "shear_modulus_gpa": 45.389, "electronic_dielectric_constant": 3.823, "hse06_gap_between_levels_at_gamma_ev": 5.199, "failures": [], "structure_from_the_learned_potential": {"cubic_cell_side_angstrom": 11.08, "positions_angstrom": {"Al": [[8.668, 7.966, 10.161], [7.361, 5.634, 8.553], [3.51, 1.617, 6.808], [3.739, 0.993, 9.946], [7.987, 3.951, 3.915], [2.045, 3.48, 9.841], [6.192, 3.198, 10.28], [5.785, 0.58, 8.184], [9.922, 8.021, 1.878], [9.73, 8.523, 4.437]], "Hf": [[5.84, 0.729, 0.908], [4.134, 3.755, 1.436], [1.286, 0.861, 0.724], [1.132, 8.456, 10.434], [10.928, 5.625, 4.031], [1.129, 9.735, 4.011], [1.231, 3.714, 6.988], [10.658, 5.526, 9.128], [0.197, 0.585, 6.389], [2.766, 6.492, 8.376], [6.367, 9.443, 3.06], [3.507, 9.613, 1.727], [0.929, 5.558, 1.016]], "La": [[9.158, 0.238, 9.909], [6.359, 6.459, 1.261], [5.527, 8.745, 9.706], [2.079, 2.506, 3.95], [0.071, 8.362, 7.076], [8.286, 2.832, 6.892], [4.953, 4.467, 6.984], [7.479, 6.571, 4.974], [8.953, 3.522, 1.047], [7.897, 10.116, 6.499], [3.525, 6.27, 3.873], [5.707, 1.553, 4.368], [9.306, 0.447, 3.291], [3.965, 9.558, 6.048]], "O": [[5.883, 10.163, 4.9], [5.997, 4.387, 0.433], [5.473, 8.873, 1.141], [3.634, 0.765, 5.244], [6.62, 6.171, 7.069], [10.217, 10.792, 7.846], [1.528, 6.148, 2.847], [2.344, 4.267, 0.309], [10.828, 4.457, 2.398], [4.584, 2.489, 10.487], [9.51, 7.051, 3.317], [5.802, 7.517, 3.553], [7.572, 5.123, 2.702], [3.586, 0.068, 0.366], [1.724, 10.548, 2.18], [4.911, 10.886, 2.619], [1.988, 8.385, 8.53], [3.88, 3.886, 3.458], [1.056, 4.447, 5.104], [8.575, 8.098, 0.822], [1.725, 1.636, 7.151], [7.389, 10.934, 1.854], [8.012, 1.034, 5.297], [6.726, 3.796, 5.16], [6.574, 4.024, 8.777], [9.234, 4.763, 4.889], [7.596, 0.919, 8.139], [0.76, 5.846, 7.461], [10.57, 2.522, 6.514], [2.874, 4.311, 8.484], [2.075, 1.728, 10.089], [5.386, 1.964, 6.98], [4.218, 5.783, 1.74], [3.849, 0.548, 8.237], [8.433, 2.541, 3.037], [0.544, 0.711, 4.277], [8.969, 5.008, 8.227], [10.471, 1.497, 0.94], [7.382, 6.779, 9.873], [8.127, 9.227, 3.967], [0.393, 7.797, 4.768], [10.26, 5.13, 11.061], [0.453, 3.668, 9.014], [10.229, 7.637, 9.363], [3.011, 8.865, 3.683], [1.613, 10.021, 6.033], [5.755, 9.92, 7.602], [0.413, 10.319, 10.647], [2.874, 8.478, 0.23], [0.238, 7.534, 0.963], [9.033, 7.873, 6.042], [5.492, 2.289, 2.041], [1.397, 6.299, 10.073], [5.614, 0.168, 9.966], [7.385, 2.018, 10.918], [3.516, 6.557, 6.463], [7.991, 9.421, 9.48], [10.209, 10.071, 5.32], [4.509, 6.788, 9.165], [10.489, 9.381, 2.86], [2.436, 2.2, 1.774], [3.141, 3.297, 6.135]]}}, "structure_relaxed_by_dft": {"cubic_cell_side_angstrom": 11.072, "positions_angstrom": {"Al": [[8.652, 7.957, 10.158], [7.343, 5.617, 8.568], [3.497, 1.616, 6.785], [3.73, 0.982, 9.932], [7.982, 3.961, 3.913], [2.055, 3.476, 9.828], [6.183, 3.185, 10.274], [5.768, 0.566, 8.171], [9.936, 8.011, 1.869], [9.737, 8.515, 4.432]], "Hf": [[5.825, 0.711, 0.901], [4.128, 3.746, 1.433], [1.299, 0.857, 0.713], [1.162, 8.451, 10.415], [10.926, 5.614, 4.028], [1.124, 9.745, 4.016], [1.225, 3.709, 6.987], [10.651, 5.529, 9.124], [0.179, 0.602, 6.379], [2.762, 6.47, 8.357], [6.365, 9.437, 3.066], [3.494, 9.618, 1.745], [0.941, 5.555, 1.01]], "La": [[9.147, 0.226, 9.897], [6.355, 6.449, 1.268], [5.492, 8.723, 9.708], [2.062, 2.525, 3.944], [0.074, 8.377, 7.078], [8.252, 2.841, 6.882], [4.95, 4.469, 6.96], [7.489, 6.572, 4.974], [8.956, 3.503, 1.05], [7.891, 10.115, 6.483], [3.511, 6.264, 3.884], [5.691, 1.57, 4.336], [9.297, 0.45, 3.276], [3.946, 9.569, 6.039]], "O": [[5.888, 10.181, 4.898], [6.018, 4.368, 0.444], [5.474, 8.894, 1.141], [3.61, 0.773, 5.213], [6.642, 6.148, 7.063], [10.191, 10.748, 7.816], [1.524, 6.15, 2.846], [2.352, 4.274, 0.292], [10.848, 4.433, 2.406], [4.575, 2.479, 10.499], [9.532, 7.043, 3.311], [5.796, 7.509, 3.56], [7.582, 5.147, 2.714], [3.552, 0.068, 0.366], [1.725, 10.565, 2.199], [4.891, 10.876, 2.619], [2.024, 8.38, 8.51], [3.901, 3.858, 3.46], [1.057, 4.447, 5.106], [8.576, 8.082, 0.828], [1.718, 1.636, 7.131], [7.375, 10.934, 1.882], [8.04, 1.04, 5.297], [6.716, 3.801, 5.152], [6.544, 4.013, 8.771], [9.23, 4.756, 4.894], [7.573, 0.915, 8.136], [0.763, 5.855, 7.459], [10.548, 2.536, 6.551], [2.881, 4.307, 8.475], [2.074, 1.727, 10.069], [5.38, 1.94, 6.952], [4.203, 5.766, 1.739], [3.831, 0.548, 8.213], [8.409, 2.55, 3.04], [0.52, 0.746, 4.281], [8.952, 4.972, 8.267], [10.457, 1.483, 0.944], [7.363, 6.773, 9.881], [8.121, 9.193, 3.971], [0.41, 7.803, 4.768], [10.259, 5.132, 11.062], [0.465, 3.679, 9.02], [10.218, 7.636, 9.361], [3.009, 8.86, 3.698], [1.607, 10.044, 6.036], [5.733, 9.893, 7.605], [0.444, 10.314, 10.636], [2.899, 8.487, 0.223], [0.261, 7.534, 0.953], [9.048, 7.868, 6.042], [5.486, 2.271, 2.028], [1.408, 6.305, 10.06], [5.57, 0.172, 9.95], [7.382, 1.999, 10.897], [3.518, 6.513, 6.438], [7.963, 9.417, 9.5], [10.217, 10.065, 5.294], [4.516, 6.755, 9.138], [10.491, 9.373, 2.851], [2.432, 2.218, 1.755], [3.135, 3.291, 6.13]]}}, "run_times": ["melt and quench on the learned potential PET-MAD-S 1.6 (with VASP's single points, to correct its pressure), 6 runs (96 to 101 atoms): 4,398 to 8,342 s each on 4 vCPUs (AMD EPYC, Intel Xeon).", "r²SCAN+rVV10 relaxation in VASP, 6 runs (96 to 101 atoms): 394 to 8,516 s each on 16 vCPUs (AMD EPYC, Intel Xeon).", "r²SCAN response to a field in VASP, 4 runs (96 to 101 atoms): 1,276 to 2,380 s each on 16 vCPUs (AMD EPYC, Intel Xeon).", "r²SCAN+rVV10 force constants in VASP, 4 runs (96 to 101 atoms): 820 to 1,933 s each on 16 vCPUs (AMD EPYC, Intel Xeon).", "r²SCAN+rVV10 elastic constants in VASP, 6 runs (96 to 101 atoms): 1,399 to 3,289 s each on 16 vCPUs (AMD EPYC, Intel Xeon).", "HSE06 levels in VASP, 4 runs (96 to 101 atoms): 340 to 584 s each on 16 vCPUs (AMD EPYC, Intel Xeon).", "r²SCAN optical spectrum in VASP, 4 runs (96 to 101 atoms): 788 to 1,396 s each on 16 vCPUs (AMD EPYC, Intel Xeon)."]}